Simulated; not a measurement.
{"formula": "CuSbOS", "space_group": "Pbcm", "property": "band gap", "method": {"name": "HSE06, without phonons or spin–orbit coupling, but for the values that name the coupling", "program": "dft", "known_error": "In our tests on 80 compounds of Cu or Ag, HSE06 missed the measured gap by 0.35 eV on average, and was usually too narrow."}, "notes": ["HSE06's band edges were sought on its k-mesh, at points where the ground state's bands lie at or near their edges, and where its own levels pointed to a narrower gap. So a place that symmetry doesn't fix is usually taken from those bands, and is only rough.", "The change that spin–orbit coupling makes to the gap is from HSE06 made self-consistent with it.", "Coordinates of k are in the reciprocal axes of the conventional cell."], "values": {"band_gap_eV": 1.56, "gap_type": "indirect, but nearly direct", "valence_top_at": "near k = (0.5, 0, 0.17)", "conduction_bottom_at": "zone-boundary point k = (0.5, 0, 0)", "least_direct_gap_eV": 1.57, "least_direct_gap_at": "zone-boundary point k = (0.5, 0, 0)", "band_gap_with_spin_orbit_eV": 1.53, "least_direct_gap_with_spin_orbit_eV": 1.55}, "structure": {"cell": {"a": 9.348, "b": 5.618, "c": 10.54}, "sites": [["Cu", "8e", 0.0345, 0.0934, 0.1028], ["Sb", "4c", 0.3945, 0.25, 0], ["Sb", "4d", 0.3213, 0.8055, 0.25], ["O", "8e", 0.4645, 0.5642, 0.613], ["S", "4c", 0.8472, 0.25, 0], ["S", "4d", 0.1947, 0.1904, 0.25]], "relaxed_in": "r²SCAN", "starting_structure": "a calculated one from the Open Quantum Materials Database"}, "ground_state": {"method": "r²SCAN", "program": "dft", "energy_above_hull_meV_per_atom": 62, "band_gap_eV": 0.84, "band_gap_with_spin_orbit_eV": 0.82, "magnetic_order": "none"}, "notes_on_the_results": {"notes": ["At their nearest, the two edges' k-points lie 0.10 Å⁻¹ apart."]}, "run_times": {"this_property": ["HSE06 single point with band energies (32 atoms, 45 k-points, bands at 7 k-points): 60 s on 32 vCPUs (AMD EPYC).", "HSE06 single point with band energies (32 atoms, 12 k-points, bands at 1 k-point): 33 s on 16 vCPUs (AMD EPYC).", "HSE06+SOC single point with band energies (32 atoms, 12 k-points, bands at 1 k-point): 2.9 min on 32 vCPUs (AMD EPYC).", "Together these used 2.2 vCPU-hours."]}}